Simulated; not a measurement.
{"what": "The least recoil energy that knocks F off a surface, as in sputtering and in the ion step of plasma atomic layer etching", "surface": "hydroxylated monoclinic HfO₂(-111), with 2.3 terminal OH and 2.3 bridging OH per nm², then modified (added HF: 1 in the cell, or 0.8 per nm²)", "kick": "It's given to the F atom, along the outward normal.", "series": "Other records change the material, its ending, the modifier, its coverage, the kicked atoms or the angle.", "method": "Born–Oppenheimer molecular dynamics in plane-wave PAW DFT, with r²SCAN in VASP, a cutoff of 400 eV and no dipole correction. It has Γ alone, Gaussian smearing of 0.08 eV, whose free energy it follows, and the PAW files F, H, Hf_pv and O.", "search": "The kicked atoms are given one common velocity, and the rest start still, at 0 K. Velocity Verlet moves them on VASP's forces, with no thermostat and a time step that keeps each move under about 0.1 Å. As bonds stretch, the electrons are solved again from spin-polarised starts, and a lower state is taken. A trial near the threshold then goes back to about where that state became the lower. The energy that it still gains is added to the outward motion of the kicked atoms and their ligands. A trial ends once the leading atom has turned back, or has come clear, with whatever it carries, by 2.5 Å more than the covalent radii's sum and at least 4 Å, or by 0.8 Å less once it's over the whole slab and pulled by under 0.2 eV/Å. One that does neither in 1.6 ps or 700 steps, or that nears the slab's next image, counts as not leaving. One that is clear counts as leaving if it has energy to spare. That is its kinetic energy along the normal, less the binding that remains and the numerical drift of the total energy, of which a hot molecule, or one with atoms that weren't kicked, is charged only its rise's share. The binding comes from the slab and the fragment calculated apart, each neutral and as it stands. Kicks are tried until one that takes it off and one that doesn't lie within 6%. That assumes that a stronger kick never does less, which can fail where the atom runs into others or can take them with it. Where that seemed likely, a weaker kick was tried too.", "limits": "This is one site and one direction, and counts only the first flight. What leaves is taken to be neutral, and the electrons stay in their lowest state that was found. Their total spin is free to change, which a real flight may be too quick for, and would then cost more. There are no vibrations, which would spread the threshold, and no spin–orbit coupling, which would lower it for a heavy open-shell atom. It isn't the ion energy at which sputtering begins, since an ion passes on only part of its energy, and that has to be turned outwards.", "check_against_measurements": "Three thresholds in r²SCAN were checked against electron-beam damage. A threshold's largest part is the energy to free an atom, which was checked by 24 elements' cohesive energies, without zero-point or spin–orbit terms. In r²SCAN those are a mean of 0.36 eV (6%) off, and the differences between elements 0.51 eV (25%), of which 94% have the right sign. The three thresholds meet the marks that were set beforehand, and those differences miss theirs, of 20%. Neither check has a surface of this sort, so it's unchecked.", "slab": "Hf₃₆FH₁₃O₇₈, over 131 Å². The slab was cut from the bulk crystal, with 3 trilayers, of which the lowest is held. Water was split on it, at places that were sought with the learned potential PET-MAD and ranked in r²SCAN+rVV10. Its back has the same ending, which is held too. Of the surface before its modification: A terminal OH can lean over to bridge two Hf at almost no change of energy, so an adsorbate can move it. On the like face of ZrO₂ every OH is bridging. The modified layer is the lowest, in r²SCAN+rVV10 in our DFT code, of those that learned potentials proposed after 4,479 trial structures. A plasma leaves a layer that is less ordered, and often thicker. Its lattice is r²SCAN+rVV10's, from our DFT code. Its free atoms were relaxed in r²SCAN in VASP, to a largest force of 0.02 eV/Å.", "threshold_in_r²SCAN": {"eV": 7.84, "between_eV": [7.617, 8.036], "found": "where the spare energy vanishes, by interpolation", "the_F_leaves_just_above_it_as": "F", "ratio_to_the_frozen_removal_energy": 1.09}, "doubts": ["Some of these results are doubtful; see the notes after them."], "the_kicked_atoms": {"about": "In r²SCAN, before the kick. Bonds are judged by distance, up to 1.25 times the covalent radii's sum, but none is counted between a compound's cations, and only one for an H on a non-metal. Bader's charges scatter by about 0.1 e between like atoms.", "kicked_mass_Da": 19.0, "depth_of_the_F_under_the_highest_atom_Å": 0.16, "bonds_to_the_rest_Å": {"F–Hf": [1.95]}, "Bader_charges_e": {"the_kicked_F": -0.73, "mean_of_the_atoms_that_hold_it": {"Hf": 2.69}}, "the_slab's_gap_on_these_k_points_eV": 4.88}, "frozen_removal_energy": {"about": "The energy to take the kicked atoms far away with every atom frozen, theirs and the slab's, as single points on the r²SCAN structure. The slab and the free atoms are each neutral, and each the lowest that a few starting spins led to. The other methods start from r²SCAN's electronic states, and only rVV10 has long-range dispersion. Nothing relaxes, so it's more than a desorption energy.", "eV": {"r²SCAN": 7.21, "r²SCAN+rVV10": 7.25, "PBEsol": 7.45, "RPBE": 6.84, "HSE06": 7.01}, "the_methods": "agree that it costs energy", "spread_eV": 0.61, "spread_%_of_r²SCAN's": 8.5, "moments_in_r²SCAN_μB": {"free F": 1, "the slab that is left": 1.0}}, "trials_in_r²SCAN": [{"kick_eV": 7.617, "outcome": "F comes clear, but would fall back", "after_fs": 54, "steps_calculated": 40, "highest_rise_Å": 3.41, "kinetic_energy_along_the_normal_eV": 2.37, "binding_that_remains_eV": 2.5, "spare_eV": -0.21, "drift_of_the_total_energy_%_of_the_kick": 1.2}, {"kick_eV": 8.036, "outcome": "F leaves", "after_fs": 51, "steps_calculated": 39, "highest_rise_Å": 3.42, "kinetic_energy_along_the_normal_eV": 2.81, "binding_that_remains_eV": 2.51, "spare_eV": 0.19, "drift_of_the_total_energy_%_of_the_kick": 1.4}, {"kick_eV": 8.505, "outcome": "F leaves", "after_fs": 49, "steps_calculated": 39, "highest_rise_Å": 3.48, "kinetic_energy_along_the_normal_eV": 3.24, "binding_that_remains_eV": 2.51, "spare_eV": 0.64, "drift_of_the_total_energy_%_of_the_kick": 1.0}, {"kick_eV": 10.39, "outcome": "F leaves", "after_fs": 42, "steps_calculated": 39, "highest_rise_Å": 3.49, "kinetic_energy_along_the_normal_eV": 5.09, "binding_that_remains_eV": 2.54, "spare_eV": 2.45, "drift_of_the_total_energy_%_of_the_kick": 1.1}], "the_slowest_flight_that_left": {"about": "In r²SCAN, after the kick of 8.036 eV. The rise, the kinetic energy and the pull are along the normal, for the centre of mass of the kicked atoms with any ligands that hung on them, less any that have broken away. Their moment is that within the PAW spheres, which hold only part of it.", "columns": ["fs", "rise_Å", "kinetic_energy_eV", "the_cell's_potential_energy_eV", "pull_back_eV_per_Å", "moment_μB"], "rows": [[6.12, 0.54, 6.89, 1.17, 2.85, 0.0], [12.89, 1.07, 5.51, 2.5, 2.25, 0.0], [19.12, 1.52, 4.63, 3.32, 1.67, 0.0], [27.3, 2.05, 3.87, 4.07, 1.2, 0.0], [36.16, 2.59, 3.34, 4.61, 0.85, 0.0], [43.66, 3.01, 3.03, 4.92, 0.63, 0.0]], "hardest_pull_eV_per_Å": 2.85, "at_a_rise_of_Å": 0.54, "as_F_comes_clear": {"angle_from_the_normal_deg": 4, "kinetic_energy_of_its_sideways_motion_eV": 0.02, "kinetic_energy_of_the_slab_eV": 0.16, "largest_move_of_an_atom_of_the_slab_Å": 0.27}}, "least_energy_of_a_particle_that_could_give_the_kick": {"about": "By the kinematics of one elastic head-on collision, from the r²SCAN threshold. They hold only for one direct hit from behind the atom, as by an electron that has crossed a thin foil, and aren't thresholds for a plasma's ions.", "an_ion_eV": {"He": 13.6, "Ne": 7.85, "Ar": 8.97, "Kr": 13.0, "Xe": 17.7}, "an_electron_keV": 63.9}, "tests_of_the_method": {"The frozen removal energy in r²SCAN on a shifted 2×2 mesh": {"eV": 7.21, "difference_eV": 0.01, "difference_%": 0.1}}, "structure": {"about": "In Å, with atoms counted from 0.", "cell": [[11.87, 0.0, 0.0], [-4.945, 11.033, 0.0], [0.0, 0.0, 25.3]], "symbols": ["H", "H", "H", "O", "O", "O", "H", "H", "H", "O", "O", "O", "O", "O", "O", "O", "O", "O", "Hf", "Hf", "Hf", "O", "O", "O", "Hf", "Hf", "Hf", "Hf", "Hf", "Hf", "O", "O", "O", "Hf", "Hf", "Hf", "O", "O", "O", "O", "O", "O", "O", "O", "O", "O", "O", "O", "O", "O", "O", "O", "O", "O", "Hf", "Hf", "Hf", "Hf", "Hf", "Hf", "O", "O", "O", "Hf", "Hf", "Hf", "O", "O", "O", "Hf", "Hf", "Hf", "O", "O", "O", "O", "O", "O", "O", "O", "O", "O", "O", "O", "O", "O", "O", "O", "O", "O", "Hf", "Hf", "Hf", "O", "O", "O", "Hf", "Hf", "Hf", "Hf", "Hf", "Hf", "O", "O", "O", "Hf", "Hf", "Hf", "O", "O", "O", "O", "O", "O", "O", "O", "O", "H", "O", "O", "O", "H", "H", "H", "F", "H", "H", "H"], "positions": [[0.148, 4.439, 2.0], [6.411, 8.122, 2.001], [5.751, 0.775, 2.004], [0.933, 4.409, 2.553], [7.196, 8.091, 2.554], [6.536, 0.742, 2.556], [1.708, 5.995, 2.787], [-3.897, 9.674, 2.787], [7.313, 2.317, 2.789], [2.221, 6.74, 3.193], [-3.384, 10.418, 3.194], [7.827, 3.063, 3.194], [-0.62, 7.793, 3.717], [10.59, 0.437, 3.717], [4.985, 4.115, 3.717], [4.84, 7.878, 3.891], [4.18, 0.523, 3.891], [-1.425, 4.201, 3.891], [9.5, 2.307, 4.263], [-1.71, 9.662, 4.263], [3.895, 5.984, 4.263], [2.403, 9.348, 4.307], [8.008, 5.67, 4.308], [1.743, 1.992, 4.309], [-1.849, 6.241, 4.467], [4.416, 9.918, 4.467], [3.756, 2.563, 4.468], [0.655, 3.841, 4.484], [6.92, 7.519, 4.484], [6.26, 0.164, 4.485], [-2.957, 8.05, 4.527], [8.253, 0.694, 4.528], [2.648, 4.372, 4.528], [1.168, 7.764, 4.787], [0.508, 0.409, 4.787], [6.774, 4.087, 4.787], [0.213, 5.793, 5.187], [6.478, 9.47, 5.187], [5.817, 2.116, 5.188], [-0.556, 2.245, 5.378], [5.71, 5.923, 5.378], [0.104, 9.6, 5.378], [2.897, 6.879, 5.728], [-2.708, 10.556, 5.728], [8.502, 3.201, 5.728], [-1.894, 6.444, 6.434], [4.365, 10.142, 6.422], [3.709, 2.767, 6.431], [6.608, 0.157, 6.786], [7.276, 7.495, 6.784], [1.015, 3.843, 6.818], [0.865, 7.645, 6.936], [6.467, 3.982, 6.935], [0.201, 0.31, 6.943], [-0.125, 5.653, 7.283], [5.486, 1.982, 7.309], [6.156, 9.341, 7.28], [5.989, 5.953, 7.54], [-0.269, 2.298, 7.608], [0.385, 9.638, 7.531], [4.223, 0.401, 7.597], [4.882, 7.767, 7.544], [-1.384, 4.093, 7.592], [-2.703, 10.84, 7.745], [2.929, 7.198, 7.716], [8.525, 3.499, 7.756], [9.634, 1.691, 7.717], [-1.582, 9.023, 7.676], [4.007, 5.358, 7.694], [-2.851, 7.477, 7.975], [8.361, 0.124, 7.966], [2.795, 3.749, 7.992], [8.024, 5.476, 8.343], [2.421, 9.16, 8.307], [1.777, 1.782, 8.339], [1.63, 5.635, 8.542], [7.248, 1.963, 8.487], [-3.985, 9.305, 8.47], [-1.039, 6.635, 8.87], [5.178, 10.323, 8.825], [4.529, 2.939, 8.865], [5.951, 6.254, 9.562], [0.379, 9.892, 9.561], [-0.232, 2.616, 9.629], [-2.416, 10.838, 9.894], [8.838, 3.554, 9.959], [3.221, 7.253, 9.842], [-3.183, 7.38, 10.039], [3.031, 11.004, 10.051], [2.452, 3.661, 10.097], [2.142, 9.064, 10.46], [7.728, 5.378, 10.465], [1.449, 1.652, 10.478], [0.088, 5.123, 11.079], [6.249, 8.728, 10.768], [5.608, 1.395, 10.814], [-3.636, 9.264, 10.811], [7.615, 1.962, 10.735], [1.984, 5.647, 10.587], [-1.098, 6.927, 10.821], [5.141, 10.562, 10.779], [4.473, 3.178, 10.911], [0.948, 7.465, 10.967], [6.475, 3.815, 10.779], [0.236, 0.057, 10.964], [-1.293, 3.513, 11.259], [-0.614, 10.824, 11.01], [4.979, 7.165, 11.029], [-1.538, 8.925, 11.418], [3.843, 5.353, 11.489], [9.634, 1.479, 11.254], [-2.352, 5.449, 11.475], [3.902, 9.021, 11.55], [3.238, 1.583, 11.527], [6.625, 6.348, 12.09], [1.073, 10.051, 12.08], [0.505, 2.61, 12.071], [7.146, 7.08, 12.519], [7.974, 8.664, 12.731], [7.344, 1.878, 12.768], [5.14, 3.211, 13.056], [-3.112, 8.614, 13.289], [0.453, 2.303, 12.982], [1.575, 10.72, 12.576], [-1.825, 3.362, 13.129], [6.022, 2.691, 13.089], [8.143, 2.061, 13.287], [5.361, 4.128, 13.282]], "held_atoms": [0, 1, 2, 3, 4, 5, 6, 7, 8, 9, 10, 11, 12, 13, 14, 15, 16, 17, 18, 19, 20, 21, 22, 23, 24, 25, 26, 27, 28, 29, 30, 31, 32, 33, 34, 35, 36, 37, 38, 39, 40, 41, 42, 43, 44], "kicked_atoms": [124], "direction_of_the_kick": [0, 0, 1], "moves_of_over_0.2_Å_by_the_end_of_the_trial_at_8.036_eV": {"O 116": [-0.14, -0.01, 0.15], "H 122": [0.13, 0.17, 0.17], "F 124": [0.11, -0.08, 3.42], "H 127": [-0.15, -0.09, 0.16]}}, "notes_on_the_results": {"doubts": ["At 8.036 eV, F came clear with no moment, though it has an odd number of electrons when neutral. So it's probably an ion there, and the binding that remains, 2.51 eV (31% of the kick), includes the cost of making it neutral. As an ion, it may leave after a weaker kick."]}, "run_times": ["r²SCAN relaxation in VASP (128 atoms): 785 s on 32 vCPUs (AMD EPYC).", "single point in VASP (r²SCAN), 8 runs (127 to 128 atoms): 105 to 2,431 s each on 32 vCPUs (AMD EPYC, Intel Xeon).", "single points of a free atom or molecule in VASP, in several spin states (r²SCAN) (1 atoms): 45 s on 16 vCPUs (AMD EPYC).", "a leg of a r²SCAN trajectory in VASP, 5 runs (128 atoms): 840 to 4,620 s each on 32 vCPUs (AMD EPYC).", "single points in VASP (r²SCAN, r²SCAN+rVV10, PBEsol, RPBE), 2 runs (127 to 128 atoms): 214 to 799 s each on 32 vCPUs (AMD EPYC, Intel Xeon).", "single points of a free atom or molecule in VASP, in several spin states (r²SCAN, r²SCAN+rVV10, PBEsol, RPBE) (1 atoms): 59 s on 16 vCPUs (AMD EPYC).", "r²SCAN single point in VASP, with Bader's charges by critic2 (128 atoms): 280 s on 32 vCPUs (Intel Xeon).", "single points in VASP (r²SCAN, HSE06), 2 runs (127 to 128 atoms): 1,108 to 1,936 s each on 32 vCPUs (AMD EPYC).", "single points of a free atom or molecule in VASP, in several spin states (r²SCAN, HSE06) (1 atoms): 47 s on 16 vCPUs (AMD EPYC)."]}